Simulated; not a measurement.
{"formula": "Pd4CuAg", "space_group": "P4/mmm", "property": "electric field gradients and quadrupole couplings", "method": {"name": "r²SCAN", "program": "our DFT code", "known_error": "In our tests on 74 crystals, 83 quadrupole couplings of various elements lay typically 10% from the measured ones, and within 25% four times in five, though small ones can be far off."}, "notes": ["The gradients are for atoms at rest. Vzz is the tensor's principal value of largest size. A coupling is the size of eQVzz/h, for the isotope's tabulated quadrupole moment Q (Stone, IAEA, INDC(NDS)-0833, 2021). A site's number counts its element's sites in the structure's order."], "caution": "Some of these results are doubtful; see the notes after them.", "values": {"sites": {"Pd1": {"Vzz_1e21_V_per_m2": -2.91, "asymmetry": 0.0, "isotope": "105Pd", "quadrupole_coupling_size_MHz": 46.4, "highest_NQR_line_MHz": 13.9}, "Pd2": {"Vzz_1e21_V_per_m2": -1.74, "asymmetry": 0.0, "isotope": "105Pd", "quadrupole_coupling_size_MHz": 27.7, "highest_NQR_line_MHz": 8.31}, "Cu": {"Vzz_1e21_V_per_m2": -0.54, "asymmetry": 0.0, "Vzz_axis": "along c", "isotope": "63Cu", "quadrupole_coupling_size_MHz": 2.85, "highest_NQR_line_MHz": 1.43}, "Ag": {"Vzz_1e21_V_per_m2": -1.55, "asymmetry": 0.0}}}, "structure": {"cell": {"a": 2.766, "c": 11.545}, "sites": [["Pd", "2g", 0, 0, 0.3208], ["Pd", "2h", 0.5, 0.5, 0.1492], ["Cu", "1a", 0, 0, 0], ["Ag", "1d", 0.5, 0.5, 0.5]], "relaxed_in": "r²SCAN", "starting_structure": "a calculated one from the Alexandria database"}, "ground_state": {"method": "r²SCAN", "program": "our DFT code", "energy_above_hull_meV_per_atom": 7, "magnetic_order": "none"}, "notes_on_the_results": {"notes": ["By Löwdin's projections, Cu's d orbitals hold 9.77 electrons, and dxy + dx²−y² − (dxz + dyz)/2 − dz² is 0.00, with z along the axis of Vzz. These counts move charge from anions to cations, so they compare only between sites with like neighbours, and to about 0.03 electron. A positive imbalance makes Vzz more positive, but uneven p orbitals, which aren't counted, often outweigh it.", "The gradient at Pd1 and Pd2 is what is left of large parts that cancel. In our repeats of gradients over 0.3 × 10²¹ V/m² that passed our other checks, our DFT code's and VASP's sizes differed by over a quarter at 3 of 36 sites of Pd and 12 of 55 of Pt.", "At Pd1, Pd2 and Ag, a coarser mesh of k-points may change the gradient by up to a quarter, or by 0.04 × 10²¹ V/m² where it is small."]}, "run_times": {"this_property": ["Our DFT code, r²SCAN single point with electric field gradients (6 atoms, 4,410 k-points): 17 s on 16 vCPUs (AMD EPYC).", "Our DFT code, r²SCAN single point with electric field gradients (6 atoms, 2,048 k-points): 24 s on 4 vCPUs (AMD EPYC).", "Our DFT code, r²SCAN single point (6 atoms, 972 k-points): 25 s on 4 vCPUs (AMD EPYC).", "Together these used 7.8 vCPU-minutes."]}}